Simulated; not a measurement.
{"formula": "PdAu2Zn", "space_group": "P4/mmm", "property": "relaxed structure and formation energy", "method": {"name": "r²SCAN", "program": "dft", "known_error": "On alloys and other crystals with few anions or none in our tests, it missed measured formation enthalpies by 0.05 eV per atom and volumes by 1.5% on average. Its competing phases and elements may have used one too. Put on one zero, their energies agreed within 0.13 meV per atom in nine of ten, but about one magnetic run in fifty ended in another state."}, "notes": ["A learned potential took the relaxation's first steps, and DFT finished it. No distortion of lower symmetry was looked for, except any that an order of spins or orbitals brings, so the crystal may be unstable against one.", "The values with spin–orbit coupling rest on a further run, with no atom moved. All the others leave it out.", "The hull is built from a list of measured and predicted phases of these elements, in the same method. Most of those were relaxed by a learned potential and then loosely by DFT, which in a few left the potential's cell as it was.", "In our tests the cohesive energies of 22 transition metals missed by 0.4 eV per atom on average, and a compound carries its elements' errors in proportion.", "The states at the Fermi level are averaged over about 0.1 eV.", "The formation energy is relative to fcc Pd (ferromagnetic in r²SCAN, unlike the real metal; the moments lower that metal by about 10 meV per Pd atom), fcc Au and hcp Zn."], "values": {"formation_energy_eV_per_atom": -0.312, "energy_above_hull_meV_per_atom": 0, "cohesive_energy_eV_per_atom": 3.42, "band_gap_eV": 0.0, "states_at_fermi_level_per_eV_per_atom": 0.17, "unenhanced_sommerfeld_coefficient_mJ_per_K2_per_mol_of_atoms": 0.4, "density_g_per_cm3": 14.86, "volume_Å3_per_atom": 15.8, "magnetic_order": "none", "formation_energy_with_spin_orbit_eV_per_atom": -0.322, "band_gap_with_spin_orbit_eV": 0.0, "states_at_fermi_level_with_spin_orbit_per_eV_per_atom": 0.17, "dimensions_of_bonding": 3, "is_polar": false, "nearest_neighbours_Å": {"Au–Au": 2.8, "Pd–Zn": 2.8}, "neighbours": {"Pd": "4 Zn at 2.80 Å and 8 Au at 2.83 Å [cuboctahedron]", "Au": "4 Au at 2.80 Å, 4 Pd at 2.83 Å and 4 Zn at 2.83 Å [cuboctahedron]", "Zn": "4 Pd at 2.80 Å and 8 Au at 2.83 Å [cuboctahedron]"}, "shortest_distances_of_other_pairs_Å": {"Pd–Pd": 3.96, "Zn–Zn": 3.96}, "lowest_mixture_of_other_formulas": [{"formula": "PdZn", "space_group": "P4/mmm", "share_of_atoms": 0.5, "formation_energy_eV_per_atom": -0.596, "structure_is_from": "the Materials Project"}, {"formula": "Au", "share_of_atoms": 0.5}], "energy_above_that_mixture_meV_per_atom": -14}, "structure": {"cell": {"a": 3.96, "c": 4.032}, "sites": [["Pd", "1a", 0, 0, 0], ["Au", "2e", 0, 0.5, 0.5], ["Zn", "1c", 0.5, 0.5, 0]], "relaxed_in": "r²SCAN", "before_relaxation": {"source": "a calculated one from the Alexandria database", "space_group": "P4/mmm", "cell": {"a": 4.007, "c": 4.069}, "sites": [["Pd", "1a", 0, 0, 0], ["Au", "2e", 0, 0.5, 0.5], ["Zn", "1c", 0.5, 0.5, 0]]}}, "notes_on_the_results": {"notes": ["Learned potentials relaxed some other structures of this formula and put them higher, and DFT didn't calculate them. The nearest is in space group Fm-3m, and is estimated to lie about 110 meV per atom higher.", "The relaxed crystal is itself among the listed phases, one from Alexandria.", "No lower state came from starting with parallel spins."]}, "run_times": {"relaxation_and_ground_state": ["The learned potential PET-MAD, first guess at the structure, which DFT may not use (4 atoms): 10 s on 4 vCPUs (Intel Xeon).", "r²SCAN single point, 4 runs (4 atoms): from 6 s (128 k-points, spin-polarised) to 8 s (490 k-points, spin-polarised, light settings) on 4 vCPUs (AMD EPYC), summing to 28 s.", "r²SCAN relaxation (4 atoms, 588 k-points, 6 steps): 13 s on 4 vCPUs (AMD EPYC).", "r²SCAN relaxation (4 atoms, 3,168 k-points, 6 steps): 12 s on 16 vCPUs (AMD EPYC).", "r²SCAN single point with band energies (4 atoms, 686 k-points, bands at 292 k-points): 17 s on 4 vCPUs (AMD EPYC).", "r²SCAN single point with density of states (4 atoms, 2,662 k-points): 18 s on 4 vCPUs (AMD EPYC).", "r²SCAN+SOC single point with density of states (4 atoms, 2,662 k-points): 18 s on 16 vCPUs (AMD EPYC).", "Together these used 14 vCPU-minutes."]}}